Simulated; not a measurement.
{"formula": "La2NiAgZn", "space_group": "P2_1/m", "property": "electric field gradients and quadrupole couplings", "method": {"name": "r²SCAN", "program": "our DFT code", "known_error": "In our tests on 74 crystals, 83 quadrupole couplings of various elements lay typically 10% from the measured ones, and within 25% four times in five, though small ones can be far off."}, "notes": ["The gradients are for atoms at rest. Vzz is the tensor's principal value of largest size. A coupling is the size of eQVzz/h, for the isotope's tabulated quadrupole moment Q (Stone, IAEA, INDC(NDS)-0833, 2021). A site's number counts its element's sites in the structure's order.", "The gradient at Ni is less sure than the known error says. In our repeats of gradients over 0.3 × 10²¹ V/m² that passed our other checks, our DFT code's and VASP's sizes differed by over a quarter at 17 of 48 sites of Ni and 12 of 44 of Ir, against 4% of all others."], "caution": "Some of these results are doubtful; see the notes after them.", "values": {"sites": {"La1": {"Vzz_1e21_V_per_m2": 6.02, "asymmetry": 0.4, "Vzz_axis": "at 84° to its shortest bond (to Ni)", "isotope": "139La", "quadrupole_coupling_size_MHz": 30.0, "highest_NQR_line_MHz": 6.32}, "La2": {"Vzz_1e21_V_per_m2": 10.2, "asymmetry": 0.02, "Vzz_axis": "at 27° to its shortest bond (to Ni)", "isotope": "139La", "quadrupole_coupling_size_MHz": 50.6, "highest_NQR_line_MHz": 10.8}, "Ni": {"Vzz_1e21_V_per_m2": 7.98, "asymmetry": 0.38, "isotope": "61Ni", "quadrupole_coupling_size_MHz": 31.2, "highest_NQR_line_MHz": 16.0}, "Ag": {"Vzz_1e21_V_per_m2": 9.32, "asymmetry": 0.18}, "Zn": {"Vzz_1e21_V_per_m2": -2.86, "asymmetry": 0.6, "isotope": "67Zn", "quadrupole_coupling_size_MHz": 8.43, "highest_NQR_line_MHz": 2.39}}}, "structure": {"cell": {"a": 7.345, "b": 4.561, "c": 7.598, "beta": 112.29}, "sites": [["La", "2e", 0.134, 0.25, 0.3463], ["La", "2e", 0.2845, 0.25, 0.957], ["Ni", "2e", 0.9081, 0.25, 0.9294], ["Ag", "2e", 0.6513, 0.25, 0.3527], ["Zn", "2e", 0.5668, 0.25, 0.6887]], "relaxed_in": "r²SCAN", "starting_structure": "a calculated one from the Alexandria database"}, "ground_state": {"method": "r²SCAN", "program": "our DFT code", "energy_above_hull_meV_per_atom": 4, "magnetic_order": "none"}, "notes_on_the_results": {"notes": ["At Ni, Ag and Zn, a coarser mesh of k-points may change the gradient by up to a quarter, or by 0.04 × 10²¹ V/m² where it is small."]}, "run_times": {"this_property": ["Our DFT code, r²SCAN single point with electric field gradients, 2 runs (10 atoms): 34 s (784 k-points) and 67 s (1,728 k-points) on 16 vCPUs (AMD EPYC)."]}}